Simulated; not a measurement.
{"formula": "K2Na(CO3)(HCO3)·2H2O", "space_group": "Pnma", "property": "refractive index and optical absorption", "method": {"name": "r²SCAN+rVV10 by independent particles, moved to HSE06's gap, without excitons, local fields, phonons or spin–orbit coupling", "program": "dft", "known_error": "In our tests on 54 crystals with direct gaps over 1.2 eV, it missed the refractive index measured below the gap by 3% on average, while Abbe numbers were about a quarter too high, and absorption near the edge was often only half the measured."}, "notes": ["Local fields, which are strong in a molecule or a molecular ion, would lower the index most along its bonds, and can halve the birefringence, though they hardly changed a carbonate's.", "The onsets share the error of HSE06's gap. In our tests on 19 crystals other than halides to which it gave over 6 eV, HSE06 missed the measured gap, mostly an edge of absorption, by 0.65 eV on average, and was usually too narrow.", "The remaining notes are on the crystal's structure and ground state.", "The gap in r²SCAN+rVV10 is typically 20 to 30% too narrow, by our tests."], "structure": {"cell": {"a": 9.144, "b": 7.772, "c": 11.396}, "sites": [["K", "8d", 0.1984, 0.0115, 0.1174], ["Na", "4c", 0.4667, 0.25, 0.8376], ["H", "4c", 0.4983, 0.25, 0.5346], ["H", "8d", 0.0388, 0.622, 0.703], ["H", "8d", 0.0966, 0.113, 0.3804], ["C", "4c", 0.1668, 0.25, 0.8572], ["C", "4c", 0.3415, 0.25, 0.3748], ["O", "4c", 0.0202, 0.25, 0.8739], ["O", "4c", 0.2085, 0.25, 0.7517], ["O", "4c", 0.234, 0.25, 0.4476], ["O", "4c", 0.249, 0.25, 0.9458], ["O", "4c", 0.32, 0.25, 0.2633], ["O", "4c", 0.4751, 0.25, 0.4127], ["O", "8d", 0.0241, 0.0414, 0.34]], "relaxed_in": "r²SCAN+rVV10", "starting_structure": "a calculated one from the Materials Project"}, "values": {"refractive_index_at_long_wavelengths": 1.49, "electronic_permittivity": 2.23, "refractive_index_at_589_nm": 1.5, "refractive_index_at_589_nm_by_polarisation": {"along a": 1.53, "along b": 1.43, "along c": 1.55}, "birefringence_at_long_wavelengths": 0.119, "birefringence_at_589_nm": 0.125, "abbe_number": 75, "onset_of_direct_absorption_at_1_per_μm_eV": 7.62, "onset_above_band_gap_eV": 1.28, "onset_of_direct_absorption_at_10_per_μm_eV": 8.57, "direct_absorption_at_589_nm_per_μm": 0, "efficiency_of_an_ideal_solar_cell_0.5_μm_thick_by_direct_absorption_percent": 0.0}, "ground_state": {"method": "r²SCAN+rVV10", "program": "dft", "energy_above_hull_meV_per_atom": 2, "magnetic_order": "none"}, "notes_on_the_results": {"notes": ["Every transition is moved up by 1.33 eV, which makes the least direct gap 6.34 eV, as in HSE06. That is also its band gap.", "The transition across r²SCAN+rVV10's least direct gap, at Γ, is forbidden or nearly so: its Kane energy 2|p|²/m is under 0.01 eV. The first transition at that point whose mean Kane energy is 1 eV or more lies 1.28 eV higher.", "Direct absorption that is under 1 per μm, but can still matter in a thick piece, begins at the least direct gap of 6.34 eV.", "Some polarisation reaches 1 per μm at 7.59 eV, and at 7.89 eV all of them do, a spread of 0.31 eV. By axis, it is first reached at 7.59 eV along a, 7.89 eV along b and 7.64 eV along c.", "Up to 13 eV, the mean ε₂, smoothed by 0.1 eV, has peaks of 5.1 at 9.2 eV and 1.5 at 10.0 eV."]}, "run_times": {"this_property": ["HSE06 single point with band energies (72 atoms, 8 k-points, bands at 4 k-points): 60 s on 32 vCPUs (AMD EPYC).", "r²SCAN+rVV10 single point with independent-particle optics (72 atoms, 24 k-points, 363 bands, k·p interpolation between the k-points): 93 s on 16 vCPUs (AMD EPYC).", "r²SCAN+rVV10 single point with independent-particle optics (72 atoms, 24 k-points, 1 k-point for the optics, 123 empty bands): 39 s on 16 vCPUs (AMD EPYC).", "Together these used 67 vCPU-minutes."]}}